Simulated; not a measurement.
{"property": "capture of carriers at a defect's level", "host": "Hf₀.₅Zr₀.₅O₂ in hafnia's polar orthorhombic form, with Hf and Zr in alternate (001) planes", "formula": "HfZrO4", "space_group": "Pc", "defect": "C on a site of O next to Y on a site of Hf", "symbol": "C_O–Y_Hf", "level": "(-1/-2)", "lies_on": "site 4 of O's 4 kinds (2 Hf and 2 Zr at a mean 2.19 Å in the crystal)", "method": "Every value is calculated by DFT, and not measured, in our plane-wave PAW DFT code. Each is under its method's name: the screened hybrid HSE06; DD-r²SCAN, which is r²SCAN with a share of 1/ε∞ = 0.205 of unscreened exact exchange; the middle-range hybrid HISS; or plain r²SCAN, whose gap is too narrow. The cell has 144 sites, on r²SCAN's lattice, with one mean-value k-point and smooth cutoffs centred on 510 eV (HSE06 and HISS) and 540 eV (DD-r²SCAN and r²SCAN). Each charge's start came from a search of many sites, shapes and spins in r²SCAN and HSE06, on an earlier build. HSE06 relaxed those starts. To find two states that a downhill path joins, one charge's structure is then given the other charge and relaxed. Each method relaxed both states at those spins, and followed each along the line through the minima, with closed shells kept unpolarised. Lower electronic states were searched for at both minima's structures, and not at the other points. The points take a looser SCF tolerance than the default, which moved a test's energy by under 0.2 meV. Where the carrier leaves its orbital on the defect, the difference of the two curves is extended as a straight line. Levels have Kumagai and Oba's correction (Phys. Rev. B 89, 195205), and count from that method's own band edges. The ions beyond the cell are added, as a second vibration that a point charge displaces, to the relaxation energies, Huang–Rhys factors, light, barriers and cross-sections. Cross-sections follow Alkauskas, Yan and Van de Walle (Phys. Rev. B 90, 075202), on each method's anharmonic curves. All take HSE06's electron–phonon coupling with the bands within 26 meV of the edge, uncorrected for the cell's charge, and a point charge's Sommerfeld factor at HSE06's harmonic mean mass. That analysis is by our own code. There is no spin–orbit coupling, dispersion term, vibrational entropy or narrowing of the gap by vibrations.", "lab_check": {"result": "This kind missed most of the marks that were set before it was compared with measurements. Only its levels passed. The figures are HSE06's, mostly for Si, Ge and GaN, and no gate oxide or silicon nitride was checked.", "levels": "Passed in HSE06 and DD-r²SCAN, and missed in the other two. 55 of 57 were found, and missed by 0.13 eV on average (10% of the gap), and by up to 0.67. DD-r²SCAN's missed by 0.13, HISS's by 0.18 and r²SCAN's by 0.28. Differences within a host missed by 0.14 eV, which is 90% of their mean size, though those over 0.2 eV had the right sign in 93% of pairs. The only three in oxides (Ga₂O₃ and ZnO) were all about 0.4 eV too shallow (34 to 71% of their depth). HSE06's gaps of GaN and AlN are 8% too narrow, and the other hybrids' 5 to 16% too wide. Oxides' gaps may be further off.", "relaxation_energies": "Missed. 20 were too large by 0.17 eV on average (53% of the measured mean), as an offset and not a factor, and the other hybrids' were larger still. In GaN about 0.07 eV of that comes from how the measured ones are defined. Changes within a host were good to 28%, and those over 0.1 eV had the right sign in 96% of pairs. Ten phonon energies were 37% too low, largely as they leave out the ions beyond the cell.", "light": "Missed. All 16 energies were too low, by 0.45 eV on average (17%; DD-r²SCAN's missed by 12% and HISS's by 11%) and by up to 1.3 in ZnO, though changes over 0.2 eV within a host all had the right sign. Ten widths in GaN were within 11% on average, but their order was unreliable.", "cross_sections": "Missed badly. 30 of 44 got a value. The 16 that release under three times their relaxation energy were off by a median factor of 10, and by up to 10⁵. The other 14 were off by a median factor of about 6,000, and by up to 10¹⁰ or more, nearly all too low, as were all 7 at attractive centres.", "barriers": "Missed. The cross-sections' own had a value for only 11, which missed by 0.02 eV on average, or as much as their size. Of the 16 classical barriers on the curves, 8 were under 0.1 eV, and the rest were 0.12 to 2.3 eV. So a high barrier or a small cross-section here doesn't show that the real capture is slow."}, "known_error": "A random sample, of 69 levels of 25 defects, was repeated in HSE06 in a cell about twice as large, at one k-point. In gaps over 2 eV the levels moved by 0.3% of the gap on average, the relaxation energies by 1.5% of their mean and the barriers by 5% of theirs. In narrower gaps those were 1.3%, 7% and 27%, the last mostly in a few cases. Cross-sections typically moved under twofold, but at worst by over 10⁵ (in Ge). By the later, fuller set of those repeats, about one in nine distances between the minima, and one in seven Huang–Rhys factors, moved by 10% or more. Searching 26 crossings in all coordinates changed their barriers by about 20% of their mean, and lowered 5 by over 0.1 eV. In a small cell, VASP's HSE06 repeated 172 sums of the two relaxation energies to 0.3% of their mean in the wider gaps, and to 0.5% in the narrower. In one more it ended in another electronic state, and was 55% higher. A barrier that rests on an extended curve is rough. Searching 61 defects again, with three times the random moves, found a lower state at 7 of their 183 stable charges (4%).", "definitions": "Q is the mass-weighted distance along the straight line from the higher charge's minimum (x = 0) to the lower's (x = 1). A charge's relaxation energy is its energy at the other's structure above its own minimum. Its phonon energy is from the cell's curvature along Q about that minimum, and its Huang–Rhys factor counts the phonons in its relaxation. A barrier on the curves is the least classical energy at which the two states meet, with the carrier at its band's edge. Tunnelling or a crossing off the line can make a real activation energy far lower, and a repulsive centre's field adds to it. Marcus's is (released − λ)²/4λ, for the mean relaxation energy λ, where the two are within twofold. A capture is inverted if it releases more than the final charge's relaxation energy. Light's energies are vertical ones, between the level and that band's edge. They're given where they lie in the gap and both charges keep the carrier on the defect, and don't show that it glows. A width is at half height, for a Gaussian. It takes one vibration along the line for all those in the cell, and so is narrower than they would give wherever soft and stiff ones both take part. A cross-section is for direct capture by many phonons alone, into one final structure, and is the coefficient over √(3kT/m), with the density-of-states mass. It leaves out capture through excited or hydrogen-like states, other vibrations, Auger capture and light, so a real one can be far larger. The carrier is taken to be in its band, though many oxides trap holes by themselves. A host's atom between the sites, with an empty site beside it, has sometimes just swung aside by about 1 Å, with its bonds whole. A small v is a vacancy.", "notes_with_values_in_HSE06_unless_they_name_another_method": ["In this host HSE06 traps a hole with no defect, about 0.35 eV from its band's edge. So a defect binds one only by as much as its level is deeper than that.", "Some of these results are doubtful; see the notes after them."], "band_gap_eV": {"HSE06": 5.62, "DD-r²SCAN": 6.33, "HISS": 6.49, "r²SCAN": 4.47}, "level_above_valence_band_eV": {"HSE06": 3.15, "DD-r²SCAN": 3.31, "HISS": 3.65, "r²SCAN": 2.21}, "distance_between_the_minima_u½Å": {"HSE06": 5.94, "DD-r²SCAN": 5.94, "HISS": 5.91, "r²SCAN": 5.94}, "longest_move_of_an_atom_Å": {"HSE06": 0.73, "DD-r²SCAN": 0.73, "HISS": 0.74, "r²SCAN": 0.7}, "part_of_each_relaxation_energy_from_ions_beyond_the_cell_eV": 0.29, "states": [{"charge": -1, "net_spin_μB": 0, "structure_in_HSE06": "One C lies 0.46 Å from a 4-fold site of O, with 1 O at 1.56 Å, 2 Zr at 2.17 to 2.18 Å, 1 Hf at 2.26 Å and 1 Y at 2.53 Å. One Y lies on a 7-fold site of Hf, with 7 O at 2.19 to 3.06 Å and 1 C at 2.53 Å. Those two atoms are 2.53 Å apart. Of the host's other atoms, these have drawn apart: O–Hf from 2.13 to 2.89 Å.", "relaxation_energy_eV": {"HSE06": 1.66, "DD-r²SCAN": 1.59, "HISS": 1.68, "r²SCAN": 1.38}, "phonon_energy_meV": {"HSE06": 39, "DD-r²SCAN": 38, "HISS": 40, "r²SCAN": 35}, "Huang_Rhys_factor": {"HSE06": 38.0, "DD-r²SCAN": 38.0, "HISS": 38.0, "r²SCAN": 35.0}}, {"charge": -2, "net_spin_μB": 1, "structure_in_HSE06": "One C lies on a 4-fold site of O, with 1 Hf at 2.14 Å, 2 Zr at 2.18 to 2.19 Å, 1 Y at 2.36 Å and 5 O at 2.55 to 2.75 Å. One Y lies on a 7-fold site of Hf, with 6 O at 2.17 to 2.38 Å and 1 C at 2.36 Å. Those two atoms are 2.36 Å apart.", "relaxation_is_a_rough_one_from_an_extended_curve_in": "HSE06, DD-r²SCAN, HISS and r²SCAN", "relaxation_energy_eV": {"HSE06": 3.54, "DD-r²SCAN": 3.79, "HISS": 3.98, "r²SCAN": 3.37}, "phonon_energy_meV": {"HSE06": 37, "DD-r²SCAN": 38, "HISS": 40, "r²SCAN": 36}, "Huang_Rhys_factor": {"HSE06": 90.0, "DD-r²SCAN": 95.0, "HISS": 97.0, "r²SCAN": 90.0}}], "electron_capture": {"reaction": "C_O–Y_Hf(-1) + e⁻ → C_O–Y_Hf(-2)", "centre": "repulsive", "energy_released_eV": {"HSE06": 2.47, "DD-r²SCAN": 3.02, "HISS": 2.85, "r²SCAN": 2.25}, "barrier_rests_on_an_extended_curve_in": "HSE06, DD-r²SCAN, HISS and r²SCAN", "barrier_on_the_curves_eV": {"DD-r²SCAN": 0.06}, "absorbed_light_that_frees_the_carrier_eV": {"HSE06": 4.13, "DD-r²SCAN": 4.61, "HISS": 4.53, "r²SCAN": 3.63}, "direct_multiphonon_cross_section_at_300_K_cm²": {"HSE06": 2.8e-19, "DD-r²SCAN": 3.2e-18, "HISS": 3.1e-19, "r²SCAN": 2.3e-19}, "its_range_among_the_hybrids_in_decades": 1.1, "in_HSE06": {"coupling_eV_per_u½Å": 0.0051, "coupling_taken_at": "C_O–Y_Hf(-2)", "Sommerfeld_factor_at_300_K": 0.015, "coefficient_at_300_K_cm³_per_s": 2.4e-12, "cross_section_cm²": {"150 K": 9e-21, "450 K": 1.4e-18}, "its_activation_energy_near_300_K_eV": 0.12}}, "hole_capture": {"reaction": "C_O–Y_Hf(-2) + h⁺ → C_O–Y_Hf(-1)", "centre": "attractive", "energy_released_eV": {"HSE06": 3.15, "DD-r²SCAN": 3.31, "HISS": 3.65, "r²SCAN": 2.21}, "barrier_on_the_curves_eV": {"HSE06": "not found, as the level stops moving", "DD-r²SCAN": "not found, as the level stops moving", "HISS": "not found, as the level stops moving", "r²SCAN": "not found, as the level stops moving"}, "emitted_light_eV": {"HSE06": 1.49, "DD-r²SCAN": 1.72, "HISS": 1.97, "r²SCAN": 0.84}, "its_width_at_0_K_eV": {"HSE06": 0.4, "DD-r²SCAN": 0.4, "HISS": 0.4, "r²SCAN": 0.39}, "no_cross_section": "The curves give none."}, "agreement_between_methods": {"the_level_lies": {"in the gap's upper half": "HSE06, DD-r²SCAN and HISS", "in the gap's lower half": "r²SCAN"}, "the_electron's_capture_is": {"not inverted": "HSE06, DD-r²SCAN, HISS and r²SCAN"}, "the_hole's_capture_is": {"inverted": "HSE06, DD-r²SCAN, HISS and r²SCAN"}, "range_of_λ_among_the_hybrids_as_percent_of_its_mean": 9}, "atoms_in_HSE06": {"orbital_that_takes_the_carrier": "By Löwdin's projections at x = 0.43 and one k-point, which can make like atoms differ, it has 43% on C1 (mostly p), 16% on O1 (mostly p), 9% on Zr2 (mostly d) and 6% on Hf1 (mostly d), and 2% on the half of the atoms that is furthest from the defect.", "bonds_and_near_distances_that_change_most_Å_from_-1_to_-2": ["O1–C1 1.562 → 2.552", "O1–Hf3 2.885 → 2.109", "Zr2–O11 2.971 → 3.204", "C1–Y1 2.531 → 2.360", "O1–Hf2 2.355 → 2.188", "O9–Y1 3.055 → 3.176"], "columns": "atom | place at x = 0, in Å from the defect's middle | move to x = 1, in Å | moments at x = 0 and 1, in μB | Bader charges likewise", "nearest_atoms": ["C1 | 0.65 -0.77 0.77 | -0.03 0.02 -0.35 | 0.00 0.55 | -1.05 -1.53", "Y1 | -0.65 0.77 -0.77 | 0.01 -0.02 -0.12 | 0.00 0.10 | 2.24 2.22", "O1 | 0.69 -0.89 2.32 | -0.26 0.24 0.64 | 0.00 0.03 | -1.23 -1.38", "Zr1 | -1.13 -1.72 1.55 | 0.14 0.10 0.06 | 0.00 0.04 | 2.58 2.60", "Zr2 | 1.79 0.87 1.64 | -0.13 -0.14 -0.02 | 0.00 0.08 | 2.58 2.58", "O2 | -1.57 2.51 -1.73 | 0.00 0.01 0.01 | 0.00 0.01 | -1.38 -1.38", "O3 | -2.21 -0.33 0.37 | 0.06 0.03 0.01 | 0.00 0.01 | -1.39 -1.39", "O4 | 0.02 1.89 1.06 | -0.05 -0.05 -0.06 | 0.00 0.01 | -1.36 -1.36", "Hf1 | 2.00 -1.61 -0.84 | 0.01 0.01 -0.14 | 0.00 0.04 | 2.67 2.65", "O5 | 0.49 -0.69 -2.11 | 0.02 0.00 -0.17 | 0.00 0.03 | -1.41 -1.40", "O6 | 1.17 1.82 -1.70 | 0.00 0.01 -0.07 | 0.00 0.00 | -1.38 -1.38", "O7 | -2.28 -0.33 -2.23 | 0.01 -0.01 -0.01 | 0.00 0.00 | -1.38 -1.39", "O8 | 2.60 -2.69 0.92 | -0.05 0.04 -0.05 | 0.00 0.04 | -1.35 -1.36", "O9 | -2.68 2.40 0.83 | -0.04 0.02 0.02 | 0.00 0.00 | -1.39 -1.38", "Hf2 | 2.07 -1.67 4.07 | -0.07 0.05 0.07 | 0.00 0.00 | 2.77 2.77", "Hf3 | -0.70 0.81 4.19 | 0.08 -0.08 -0.03 | 0.00 0.01 | 2.77 2.77", "O10 | 0.58 -0.64 5.19 | 0.04 0.01 0.26 | 0.00 0.00 | -1.41 -1.39", "O11 | 3.69 2.38 3.36 | 0.04 0.03 0.05 | 0.00 0.00 | -1.39 -1.39"]}, "curves_in_HSE06": {"columns": "x | Q in u½Å | the cell's energy in eV above its own minimum, of C_O–Y_Hf(-1) | of C_O–Y_Hf(-2). Brackets mark a point that the curve leaves out, as one charge's electrons are changing their state there or before it, and a dash one that wasn't obtained.", "points": ["-0.44 | -2.64 | 2.674 | (5.279)", "-0.36 | -2.13 | 1.462 | (4.068)", "-0.26 | -1.55 | 0.638 | (3.246)", "-0.19 | -1.10 | 0.279 | (2.889)", "0.00 | 0.00 | 0.000 | (2.610)", "0.14 | 0.85 | 0.094 | (2.421)", "0.29 | 1.70 | 0.299 | 1.882", "0.43 | 2.55 | 0.543 | 1.290", "0.57 | 3.40 | 0.781 | 0.779", "0.71 | 4.25 | 0.992 | 0.378", "0.86 | 5.10 | 1.172 | 0.106", "1.00 | 5.94 | 1.372 | 0.000", "1.17 | 6.95 | 1.799 | 0.192", "1.29 | 7.69 | 2.369 | 0.635", "1.42 | 8.44 | 3.279 | 1.440", "1.54 | 9.15 | 4.574 | 2.648"]}, "host_crystal": {"primitive_cell_Å": ["0.0000 5.0511 0.0000", "-0.0077 0.0000 5.0781", "5.2654 0.0000 -0.0080"], "supercell_matrix": [[-2, 1, -1], [1, -2, -1], [-1, -2, 1]], "nearest_image_Å": 12.5, "means_over_directions_in_r²SCAN": {"optical_permittivity": 4.88, "static_permittivity": 23.6, "mean_longitudinal_optical_phonon_meV": 83}, "masses_of_one_band_and_valley_in_HSE06": {"electron": {"density_of_states": 1.8, "harmonic_mean": 1.8}, "hole": {"density_of_states": 2.5, "harmonic_mean": 1.7}}}, "notes_on_the_results": {"notes_with_values_in_HSE06_unless_they_name_another_method": ["This C_O–Y_Hf(-1) lies 0.31 eV above the lowest that was found at that charge, and so is metastable. The level between the two charges' lowest states is at 3.45 eV from the valence band's edge.", "At the other charge's structure C_O–Y_Hf(-1) has a lower electronic state than the one whose values are given: by 0.48 eV in HSE06 (net spin 2 μB), 0.63 eV in DD-r²SCAN (net spin 2 μB), 0.61 eV in HISS (net spin 2 μB) and 0.45 eV in r²SCAN (net spin 2 μB).", "In the search for starts this pair at -2 lay above its separated parts at every Fermi level, so there it isn't bound, and would last only while they can't move.", "In HSE06, DD-r²SCAN, HISS and r²SCAN the level stops moving along the line before it reaches the valence band. An excited state, which an extended curve may follow, or other motions could still take it there, so this doesn't show that holes are captured slowly.", "In HSE06, HISS and r²SCAN the carrier changes its orbital on the defect between the minima. The curves keep to one orbital, so barriers beyond that change are less sure.", "In HSE06, DD-r²SCAN, HISS and r²SCAN an atom moves by over 0.6 Å, so one straight vibration describes the change only roughly.", "In DD-r²SCAN the curves leave out one or more points at or between the minima, from where the energy or slope breaks from their trend, so barriers beyond that are less sure."]}, "run_times": ["HSE06 relaxation and search for lower electronic states in our DFT code, 4 runs (144 atoms): 29 to 41 s each on one H100.", "HSE06 in our DFT code: both charges' relaxations, the points of both curves, and the searches for lower electronic states (144 atoms): 313 s on one H100.", "HSE06 relaxation of the perfect supercell, and band edges in the primitive cell, in our DFT code (144 atoms): 24 s on one H200.", "HSE06 electron–phonon couplings with the band edges in our DFT code (144 atoms): 110 s on one H100.", "DD-r²SCAN in our DFT code: both charges' relaxations, the points of both curves, and the searches for lower electronic states (144 atoms): 403 s on one H100.", "DD-r²SCAN relaxation of the perfect supercell, and band edges in the primitive cell, in our DFT code (144 atoms): 24 s on one H200.", "HISS in our DFT code: both charges' relaxations, the points of both curves, and the searches for lower electronic states (144 atoms): 403 s on one H100.", "HISS relaxation of the perfect supercell, and band edges in the primitive cell, in our DFT code (144 atoms): 34 s on one H200.", "r²SCAN in our DFT code: both charges' relaxations, the points of both curves, and the searches for lower electronic states (144 atoms): 1,288 s on 32 vCPUs (AMD EPYC 9755).", "r²SCAN relaxation of the perfect supercell, and band edges in the primitive cell, in our DFT code (144 atoms): 17 s on 32 vCPUs (AMD EPYC)."]}